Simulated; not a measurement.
{"subject": "Diffusion of one H adatom on monolayer MoTe₂", "series": ["Adatoms on monolayer MoTe₂, in which the adatom changes", "H adatoms on free-standing monolayers, in which the monolayer changes"], "substrate": "The cell has Mo₁₆Te₃₂ and one adatom, in 14.16 × 14.16 Å at 60°, and is 19.1 Å high. The sheet is free-standing, with no atom held, and its unstrained r²SCAN+rVV10 lattice constant is 3.540 Å. The clean slab was relaxed in each semilocal method, also from one random shake, which found nothing lower by over 0.02 eV.", "method": {"r²SCAN+rVV10": "Plane-wave PAW in the DFT code, with a cutoff of 510 eV (the middle of a smooth one), 2 × 2 k-points centred on Γ, Gaussian smearing of 0.01 eV extrapolated to zero, and a dipole correction. Spin is collinear, with a free moment. Each site and saddle is converged to 0.03 eV/Å on DFT's own forces, and each saddle's DFT curvature along its path is negative or nearly zero, unless a doubt says otherwise. Forces had an SCF tolerance of 1e-6 eV an atom, which is looser than the default. Each energy had the default, and the program's search for lower electronic states.", "rev-vdW-DF2": "Converged in the same way at its own lattice constant (-0.0%), with a cutoff of 510 eV. Its points began at r²SCAN+rVV10's, and it had no search of its own for other sites or paths.", "PBEsol": "Converged in the same way at its own lattice constant (-1.4%), with a cutoff of 510 eV. Its points began at r²SCAN+rVV10's, and it had no search of its own for other sites or paths.", "HSE06+D3(BJ)": "Single points on r²SCAN+rVV10's structures, at 510 eV, with the search for lower electronic states. D3 has its published weights, under which its coefficients can jump along a path, so the barriers are HSE06's without it. Only each route's highest saddle was repeated.", "search": "The learned potential PET-MAD-S v1.6.0, corrected to this case's 32 r²SCAN+rVV10 points, proposed the structures. From 8 unlike places it found 4 sites and traced 4 paths between sites. Exchange with the surface's atoms isn't covered. Every energy here is DFT's, but which sites a saddle joins, and the stability of each point in other directions, rest on that corrected potential.", "left_out": "The energies have no zero-point or thermal part, and no spin–orbit coupling. The cell is neutral, and the surface has no defects but those named."}, "known_errors": ["Against 87 measured barriers on flat faces, mostly of metals, r²SCAN+rVV10's median error is 26% (0.08 eV), more often too high than too low, which misses our mark of 20%. Between cases that share an adatom or a substrate and differ by over 0.1 eV, it has the right order in 169 of 186 pairs, with a mean error of 47% of the mean difference. The measurements have errors too, and those of different laboratories sometimes differ severalfold. Only 9 of them aren't on metals (Ge(001), Si(001), TiO2(110), graphene), and there the median error is 31% (0.09 eV), or 26% in PBEsol.", "Against 26 measured adsorption energies of metal atoms, nearly all on metals, r²SCAN+rVV10's median error is 26% (0.53 eV; always guessing the measured median gives 15%), and it binds too strongly in 21. That misses our mark of 10%.", "A harder search from other starts, begun on another potential, was made for 10 random cases of this sort. It changed 1 of 8 barriers by over 0.03 eV (+0.03 eV), and 1 more had a value in only one of the searches. Rearranged structures are only met by chance, and it met one over 0.1 eV below the usual search's lowest in none of those cases. In one its lowest site was 0.4 eV (15%) higher.", "In 5 random cases on sheets, a wider cell changed barriers by a mean of 0.01 eV (2% of their mean size) and at most 0.02 eV, and adsorption energies by a mean of 0.03 eV (1% of their mean size) and at most 0.08 eV. In 1 case the larger cell gave no barrier."], "meanings": "An adsorption energy is from the clean slab and the free atom, and is negative where the atom binds. A barrier for hopping is the highest saddle on the lowest route that was found from the adatom's lowest site to a copy of it, less that site's energy. A structure counts as rearranged, and not as a site, if an atom of the slab has left its place, or if the adatom lies over 2 Å below where it would touch the slab from above (by covalent radii).", "doubts": ["Some of these results are doubtful; see the notes after them."], "energies_eV": {"barrier for hopping, in the easiest direction": {"r²SCAN+rVV10": 1.051, "rev-vdW-DF2": 1.122, "PBEsol": 1.141, "HSE06": 0.951}, "adsorption energy": {"r²SCAN+rVV10": -1.489, "rev-vdW-DF2": -1.622, "PBEsol": -1.641, "HSE06+D3(BJ)": -1.496}}, "agreement_between_methods": ["The barrier for hopping spans 0.190 eV among these 4 methods, or 18% of their mean size.", "The adsorption energy spans 0.152 eV among these 4 methods, or 10% of their mean size.", "They agree on the sign of each energy that more than one of them gives."], "rates_per_second": {"about": "At 25, 100, 250 and 400 °C, for crossing one copy of that saddle from the site that its barrier counts from, by transition-state theory with no tunnelling or recrossing. Every method takes r²SCAN+rVV10's prefactors, which treat the adatom alone, on a held slab, as a quantum harmonic oscillator. The prefactors haven't been checked against measurements, and an error of 0.1 eV in a barrier changes a rate 49-fold at 25 °C and 5.6-fold at 400 °C.", "hopping, in the easiest direction": {"prefactor": "9.7e12, 1.1e13, 1.2e13, 1.2e13 (from vibrations of 23.4, 25.6 and 29.8 THz at the site, and 31.8 and 40.8 THz across the saddle)", "r²SCAN+rVV10": "1.7e-5, 6.7e-2, 8.7e2, 1.7e5", "rev-vdW-DF2": "1.1e-6, 7.4e-3, 1.8e2, 4.9e4", "PBEsol": "5.0e-7, 4.1e-3, 1.2e2, 3.5e4", "HSE06": "8.2e-4, 1.5e0, 8.0e3, 9.3e5", "fastest_over_slowest": "1.6e3, 3.7e2, 68, 26"}}, "routes_in_r²SCAN+rVV10": {"barrier for hopping, in the easiest direction": "Routes of this height span the whole plane. On the corrected potential one of them has 2 moves, of 2.7 and 2.7 Å, and advances by (-1.8, -3.1) Å."}, "sites_and_saddles_in_r²SCAN+rVV10": {"lowest site": {"place": "a hexagon's centre", "nearest_neighbours_A": "1 Mo at 1.97, 2 Mo at 1.99", "height_over_the_clean_slab's_outermost_atom_A": -1.8, "most_displaced_atom_of_the_slab": "Mo, by 0.07 Å", "adatom's_Bader_charge_e": -0.38, "adatom's_Hirshfeld_moment_muB": 0.0, "cell's_moment_muB": 1.0, "highest_filled_and_lowest_empty_level_at_the_sampled_k_points_from_the_vacuum_eV": {"HSE06+D3(BJ)": [-4.21, -3.67]}, "atoms_around_the_adatom_A": "H 0.00 0.00 0.00; Mo 0.00 -1.97 0.00; Mo -1.73 0.98 0.00; Mo 1.73 0.99 0.00; Te 1.80 -1.03 -1.84; Te -1.80 -1.03 -1.84; Te 0.00 2.09 -1.83; Te 1.80 -1.03 1.84; Te -1.80 -1.03 1.84; Te 0.00 2.09 1.83; Mo -3.54 -2.03 0.00; Mo 3.55 -2.03 0.00; Mo 0.00 4.11 0.00"}, "saddle of the hop": {"energy_over_the_lowest_site_eV": 1.051, "place": "1.0 Å from a bond's middle", "nearest_neighbours_A": "1 Mo at 1.83, 1 Te at 1.92, 1 Te at 1.95", "height_over_the_clean_slab's_outermost_atom_A": -0.36, "most_displaced_atom_of_the_slab": "Mo, by 0.20 Å", "adatom's_Bader_charge_e": -0.26, "adatom's_Hirshfeld_moment_muB": 0.02, "cell's_moment_muB": 1.0, "highest_filled_and_lowest_empty_level_at_the_sampled_k_points_from_the_vacuum_eV": {"r²SCAN+rVV10": [-4.34, -3.83], "HSE06+D3(BJ)": [-4.7, -3.68]}, "adatom's_rough_share_of_the_motion_along_the_path": 0.89, "atoms_around_the_adatom_A": "H 0.00 0.00 0.00; Mo 0.03 -1.19 -1.39; Te -1.88 0.08 0.36; Te 1.92 0.06 0.36; Te 0.02 3.12 0.37; Te 0.02 -3.13 0.45; Mo 1.83 2.16 -1.42; Mo -1.81 2.19 -1.42; Te -1.70 0.05 -3.14; Te 1.75 0.04 -3.16; Mo -3.55 -1.02 -1.44; Mo 3.59 -1.02 -1.45"}, "other site 1": {"energy_over_the_lowest_site_eV": 0.779, "place": "0.2 Å from the site above Mo", "nearest_neighbours_A": "1 Mo at 1.71", "height_over_the_clean_slab's_outermost_atom_A": 0.04, "most_displaced_atom_of_the_slab": "Te, by 0.26 Å", "adatom's_Bader_charge_e": -0.22, "adatom's_Hirshfeld_moment_muB": 0.0, "cell's_moment_muB": 1.0, "highest_filled_and_lowest_empty_level_at_the_sampled_k_points_from_the_vacuum_eV": {"r²SCAN+rVV10": [-4.19, -3.86]}, "atoms_around_the_adatom_A": "H 0.00 0.00 0.00; Mo 0.07 -0.04 -1.71; Te -1.78 1.02 0.03; Te 2.09 0.90 -0.05; Te 0.27 -2.27 -0.05; Mo -1.59 2.97 -1.82; Mo -3.37 -0.11 -1.82; Te 0.20 3.97 -0.03; Te -3.34 -2.17 -0.03; Mo 1.98 2.96 -1.82; Mo -1.58 -3.20 -1.82; Te -1.61 0.92 -3.61; Te 1.96 0.84 -3.53; Te 0.25 -2.12 -3.53"}}, "clean_surface": {"band_edges_on_a_Γ_centred_3x3_mesh_from_the_vacuum_eV": {"r²SCAN+rVV10": [-5.07, -3.9], "HSE06+D3(BJ)": [-5.21, -3.7]}, "the_same_at_the_k_points_of_the_adatom's_runs,_which_can_miss_the_edges": {"r²SCAN+rVV10": [-5.17, -3.78], "HSE06+D3(BJ)": [-5.31, -3.57]}}, "free_atom": {"moment_muB": {"r²SCAN+rVV10": 1.0, "rev-vdW-DF2": 1.0, "PBEsol": 1.0, "HSE06+D3(BJ)": 1.0}}, "notes_on_the_results": {"doubts": ["For the lowest site, the program warned in r²SCAN+rVV10 that it couldn't confirm the electronic state as the lowest.", "In r²SCAN+rVV10 the lowest site has partly filled or nearly touching levels, so the energy and moment there may depend on the cell and the k-mesh, and no polaron was sought.", "For the lowest site, the program warned in rev-vdW-DF2 that it couldn't confirm the electronic state as the lowest.", "For the lowest site, the program warned in PBEsol that it couldn't confirm the electronic state as the lowest.", "For the saddle of the hop, the program warned in HSE06+D3(BJ) of lost charge order."]}, "run_times": ["r²SCAN+rVV10 scan of a sheet's lattice constant in the DFT code (3 atoms): 17 s on 8 vCPUs (AMD EPYC).", "r²SCAN+rVV10 relaxation of a clean slab (48 atoms): 219 s on 16 vCPUs (AMD EPYC).", "search for sites and paths on the learned potential PET-MAD-S v1.6.0 (49 atoms): 55 s on 8 vCPUs (AMD EPYC).", "r²SCAN+rVV10 single points that steer the search in the DFT code, 7 runs (49 atoms): 90 to 211 s each on 16 vCPUs (AMD EPYC, AMD EPYC 9755, Intel Xeon, Intel Xeon 6975P-C).", "search for sites and paths on the learned potential PET-MAD-S v1.6.0, corrected to the DFT points so far, 3 runs (49 atoms): 154 to 236 s each on 8 vCPUs (AMD EPYC).", "r²SCAN+rVV10 points that settle a minimum, and its search for lower states, in the DFT code, 2 runs (49 atoms): 1,448 to 1,962 s each on 16 vCPUs (AMD EPYC, Intel Xeon).", "r²SCAN+rVV10 points that settle a saddle, and its search for lower states, in the DFT code (49 atoms): 858 s on 16 vCPUs (Intel Xeon).", "r²SCAN+rVV10 single point of a clean slab, with the search for lower states, in the DFT code (48 atoms): 861 s on 16 vCPUs (Intel Xeon).", "r²SCAN+rVV10 states of a free atom in the DFT code (1 atoms): 43 s on 8 vCPUs (AMD EPYC).", "r²SCAN+rVV10 single point of a clean slab, for its band edges, in the DFT code (48 atoms): 10 s on 32 vCPUs (Intel Xeon).", "r²SCAN+rVV10 single points for the adatom's vibrations in the DFT code, 2 runs (49 atoms): 530 to 575 s each on 16 vCPUs (AMD EPYC 9755).", "rev-vdW-DF2 scan of a sheet's lattice constant in the DFT code (3 atoms): 22 s on 8 vCPUs (AMD EPYC).", "rev-vdW-DF2 relaxation of a clean slab, 2 runs (48 atoms): 20 to 241 s each on 16 vCPUs (Intel Xeon 6975P-C, Intel Xeon Platinum 8488C).", "rev-vdW-DF2 single point of a clean slab, with the search for lower states, in the DFT code (48 atoms): 197 s on 16 vCPUs (Intel Xeon Platinum 8488C).", "rev-vdW-DF2 states of a free atom in the DFT code (1 atoms): 23 s on 8 vCPUs (AMD EPYC).", "rev-vdW-DF2 points that settle a minimum, and its search for lower states, in the DFT code (49 atoms): 2,456 s on 16 vCPUs (Intel Xeon).", "rev-vdW-DF2 points that settle a saddle, and its search for lower states, in the DFT code (49 atoms): 343 s on 16 vCPUs (AMD EPYC).", "PBEsol scan of a sheet's lattice constant in the DFT code (3 atoms): 17 s on 8 vCPUs (AMD EPYC).", "PBEsol relaxation of a clean slab, 2 runs (48 atoms): 15 to 191 s each on 16 vCPUs (AMD EPYC, Intel Xeon).", "PBEsol single point of a clean slab, with the search for lower states, in the DFT code (48 atoms): 160 s on 16 vCPUs (AMD EPYC 9755).", "PBEsol states of a free atom in the DFT code (1 atoms): 8 s on 8 vCPUs (AMD EPYC).", "PBEsol points that settle a minimum, and its search for lower states, in the DFT code (49 atoms): 431 s on 16 vCPUs (AMD EPYC).", "PBEsol points that settle a saddle, and its search for lower states, in the DFT code (49 atoms): 493 s on 16 vCPUs (Intel Xeon).", "HSE06+D3(BJ) single point of a clean slab, with the search for lower states, in the DFT code (48 atoms): 64 s on one H100.", "HSE06+D3(BJ) states of a free atom in the DFT code (1 atoms): 17 s on 8 vCPUs (AMD EPYC).", "HSE06+D3(BJ) single point of a clean slab, for its band edges, in the DFT code (48 atoms): 9 s on one H100.", "HSE06+D3(BJ) single points, with the search for lower states, in the DFT code (49 atoms): 225 s on one H100."]}